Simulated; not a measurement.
{"material": "amorphous Sr₃₆Hf₃₅Al₂₉ oxide", "family": "amorphous high-κ oxides", "design": {"base": "Al", "second": "Sr", "second_percent": 36, "third": "Hf", "third_percent": 35, "fourth": null, "fourth_percent": 0, "nitrogen": 0}, "nominal_atomic_percent": {"Al": 11.62, "Hf": 14.03, "O": 59.92, "Sr": 14.43}, "method": "One cell of this glass, which learned potentials quenched from the melt and DFT then relaxed. One cell's values scatter about the glass's. Springs kept the hot anions from pairing. So fast a quench leaves more disorder than a real glass has, and the composition may really crystallise or unmix. VASP then calculated the cells in r²SCAN+rVV10 at one k-point, without spin. A cell counts as relaxed if no force is over 0.15 eV/Å. A learned potential proposes how the ions follow a strain or a field, and directions in which it slides are pinned. That can leave one cell's modulus a fifth too high. The moduli are Voigt's averages, an upper bound. Neighbours are counted within 1.32 times the cation's usual distance to its three nearest anions, and their means are over the cations. The mean bond length averages each kind of bond's median. The formation energy is from the elements' crystals and molecules, whose runs had their own cutoff and k-meshes, with no correction. The electrons' responses are plain r²SCAN's. The spectrum is of independent electrons on a finer mesh, with the empty bands raised by HSE06's shift. Tauc's line is fitted where α is 30,000 to 200,000 per cm, and no gap is given where it ends well below the cells' lowest transitions. The index is at 633 nm, from ε∞ in a finite field, with that spectrum's dispersion.", "check_against_measurements": {"summary": "Against measurements on dense films and bulk glasses of oxides and oxynitrides, this method's mean error, and its root-mean-square error in a change, were: density 1% low and 5% (45 cases); Young's modulus 18% low and 21% (29 cases); index 1% high and 3% (34 cases); dielectric constant κ 3% low and 37% (76 cases); Tauc gap 13% low and 23% (31 cases, and 1 with no value). Over amorphous materials of all sorts, they were 1% high and 2% for 50 bond lengths, and 1% high and 13% for 53 coordination numbers. No formation energy or thermal conductivity was compared.", "properties": {"density": {"bar": "met", "least_change_taken_as_resolved": "12%"}, "Young's modulus": {"bar": "missed, with an error in a change of 21% (23% among films), against a bar of 11% and 64% for predicting no change", "least_change_taken_as_resolved": "26%"}, "refractive index": {"bar": "missed, with an error in a change of 4.1% among films, against a bar of 3.5% and 19% for predicting no change", "least_change_taken_as_resolved": "7%"}, "dielectric constant κ": {"bar": "missed, with an error in a change of 37% (45% among films), against a bar of 15% and 90% for predicting no change", "least_change_taken_as_resolved": "57%"}, "Tauc gap": {"bar": "missed, with an error in a change of 23%, against a bar of 9% and 39% for predicting no change", "least_change_taken_as_resolved": "26%"}, "mean bond length": {"bar": "missed, with an error in a change of 2.7% among films, against a bar of 2% and 22% for predicting no change", "least_change_taken_as_resolved": "4%"}, "mean coordination number": {"bar": "missed, with an error in a change of 13% (15% among films), against a bar of 10% and 69% for predicting no change", "least_change_taken_as_resolved": "17%"}}}, "atoms_in_the_cell": {"Al": 12, "Hf": 14, "O": 60, "Sr": 14}, "density_g_per_cm3": 5.604, "youngs_modulus_gpa": 76.944, "mean_coordination": 5.425, "mean_bond_length_angstrom": 2.209, "formation_energy_ev_per_atom": -3.433, "static_dielectric_constant": 12.857, "refractive_index": 1.806, "tauc_gap_ev": 5.424, "bulk_modulus_gpa": 65.498, "shear_modulus_gpa": 29.498, "electronic_dielectric_constant": 3.184, "hse06_gap_between_levels_at_gamma_ev": 4.398, "failures": [], "structure_from_the_learned_potential": {"cubic_cell_side_angstrom": 11.443, "positions_angstrom": {"Al": [[0.168, 8.646, 6.105], [8.98, 3.925, 10.553], [6.733, 7.958, 9.626], [0.804, 10.511, 0.552], [8.077, 1.514, 3.224], [4.247, 2.005, 7.079], [0.008, 5.28, 5.711], [2.777, 4.447, 5.714], [4.728, 9.387, 3.872], [9.892, 3.451, 7.715], [3.574, 9.712, 1.153], [6.552, 9.737, 1.019]], "Hf": [[8.375, 6.292, 0.451], [1.344, 9.744, 3.816], [0.235, 9.622, 8.929], [8.129, 0.949, 11.404], [11.199, 1.49, 10.149], [4.034, 6.284, 11.282], [3.055, 6.623, 2.845], [3.482, 10.119, 7.023], [0.137, 1.053, 2.564], [6.671, 10.734, 8.746], [6.449, 7.25, 2.834], [7.658, 1.495, 6.024], [2.469, 3.438, 0.998], [2.188, 7.161, 8.0]], "O": [[0.931, 2.829, 2.255], [9.413, 2.285, 6.508], [1.493, 7.837, 3.221], [7.144, 5.588, 7.151], [7.805, 5.684, 2.368], [2.593, 6.362, 9.831], [9.952, 7.356, 1.072], [6.854, 9.539, 10.444], [10.037, 5.119, 11.273], [10.465, 9.226, 7.318], [5.489, 6.825, 10.08], [3.345, 7.973, 0.935], [9.841, 1.721, 3.045], [4.029, 4.273, 11.202], [0.088, 0.663, 0.565], [7.574, 7.438, 4.506], [10.866, 9.244, 4.637], [1.553, 2.57, 10.88], [7.792, 11.28, 7.21], [4.749, 10.798, 8.473], [7.449, 4.511, 11.206], [3.776, 8.105, 7.278], [1.101, 3.917, 5.926], [3.782, 3.035, 5.711], [8.279, 7.238, 10.093], [7.855, 0.229, 4.429], [9.563, 0.08, 10.192], [1.69, 9.587, 5.843], [6.01, 2.001, 6.943], [8.658, 3.757, 8.883], [7.434, 2.77, 4.316], [4.746, 10.117, 5.42], [3.317, 10.029, 2.972], [2.064, 9.357, 8.446], [2.464, 10.715, 0.3], [7.189, 7.978, 1.075], [3.106, 0.671, 6.646], [5.027, 10.481, 0.663], [0.262, 10.309, 2.217], [1.269, 0.464, 4.115], [6.123, 9.357, 2.814], [11.29, 2.843, 8.604], [2.972, 5.476, 7.161], [3.845, 2.37, 1.853], [0.547, 0.191, 8.85], [4.001, 2.571, 8.692], [2.958, 5.271, 4.194], [9.595, 2.446, 11.233], [6.948, 8.686, 8.006], [0.282, 7.482, 8.931], [7.981, 10.784, 1.123], [7.463, 1.915, 1.636], [10.558, 5.346, 4.202], [4.616, 7.609, 3.947], [2.202, 5.482, 1.302], [4.964, 6.073, 1.842], [0.145, 9.341, 10.922], [6.669, 0.9, 10.084], [10.17, 4.953, 6.873], [0.617, 6.941, 6.262]], "Sr": [[9.276, 6.81, 8.01], [3.656, 1.246, 4.021], [5.638, 7.143, 6.343], [9.232, 9.293, 11.268], [4.052, 0.804, 10.521], [8.361, 9.641, 5.596], [0.702, 1.412, 6.52], [10.115, 7.462, 3.328], [5.955, 3.783, 1.635], [2.171, 3.951, 8.987], [0.552, 6.856, 11.277], [10.253, 4.041, 2.194], [8.218, 4.91, 5.144], [6.203, 4.109, 8.802]]}}, "structure_relaxed_by_dft": {"cubic_cell_side_angstrom": 11.407, "positions_angstrom": {"Al": [[0.197, 8.658, 6.1], [8.931, 3.875, 10.479], [6.718, 7.953, 9.62], [0.806, 10.473, 0.559], [8.04, 1.501, 3.193], [4.24, 1.992, 7.043], [11.404, 5.275, 5.712], [2.763, 4.457, 5.696], [4.729, 9.331, 3.898], [9.853, 3.447, 7.672], [3.599, 9.708, 1.183], [6.548, 9.703, 1.035]], "Hf": [[8.321, 6.232, 0.438], [1.344, 9.736, 3.79], [0.134, 9.621, 8.921], [8.143, 0.897, 11.356], [11.196, 1.496, 10.101], [4.014, 6.268, 11.256], [3.034, 6.607, 2.822], [3.488, 10.08, 7.041], [0.132, 1.059, 2.534], [6.664, 10.71, 8.721], [6.422, 7.199, 2.827], [7.652, 1.495, 5.994], [2.458, 3.436, 0.964], [2.161, 7.172, 8.0]], "O": [[0.912, 2.846, 2.204], [9.429, 2.276, 6.445], [1.471, 7.828, 3.16], [7.095, 5.591, 7.14], [7.742, 5.614, 2.352], [2.57, 6.354, 9.806], [9.915, 7.253, 1.107], [6.855, 9.532, 10.444], [9.981, 5.067, 11.209], [10.405, 9.222, 7.276], [5.494, 6.802, 10.083], [3.389, 7.968, 0.96], [9.799, 1.716, 3.021], [4.026, 4.252, 11.143], [0.106, 0.668, 0.541], [7.556, 7.387, 4.499], [10.853, 9.263, 4.637], [1.563, 2.548, 10.81], [7.791, 11.255, 7.184], [4.73, 10.8, 8.486], [7.408, 4.469, 11.144], [3.825, 8.108, 7.464], [1.096, 3.921, 5.974], [3.767, 3.046, 5.697], [8.269, 7.228, 10.068], [7.808, 0.224, 4.401], [9.577, 11.394, 10.144], [1.755, 9.523, 5.784], [5.998, 1.995, 6.907], [8.584, 3.677, 8.817], [7.4, 2.76, 4.282], [4.811, 9.955, 5.492], [3.34, 10.018, 3.006], [1.939, 9.342, 8.324], [2.469, 10.7, 0.344], [7.171, 7.935, 1.075], [3.13, 0.653, 6.572], [5.045, 10.492, 0.691], [0.221, 10.288, 2.207], [1.278, 0.474, 4.081], [6.105, 9.302, 2.816], [11.246, 2.867, 8.582], [2.977, 5.519, 7.112], [3.823, 2.348, 1.816], [0.571, 0.206, 8.796], [3.969, 2.557, 8.651], [2.882, 5.239, 4.153], [9.571, 2.403, 11.156], [6.933, 8.68, 8.003], [0.227, 7.475, 8.91], [7.995, 10.73, 1.169], [7.455, 1.905, 1.595], [10.521, 5.315, 4.196], [4.59, 7.556, 3.94], [2.21, 5.482, 1.254], [4.939, 6.028, 1.837], [0.167, 9.283, 10.913], [6.677, 0.91, 10.049], [10.106, 4.966, 6.857], [0.601, 6.938, 6.24]], "Sr": [[9.211, 6.847, 7.951], [3.647, 1.27, 3.993], [5.587, 7.157, 6.354], [9.232, 9.215, 11.317], [4.056, 0.849, 10.52], [8.317, 9.608, 5.558], [0.695, 1.413, 6.481], [10.138, 7.449, 3.344], [5.93, 3.744, 1.6], [2.158, 3.957, 8.918], [0.51, 6.801, 11.231], [10.182, 4.039, 2.189], [8.158, 4.908, 5.123], [6.141, 4.105, 8.782]]}}, "run_times": ["melt and quench on the learned potential PET-MAD-S 1.6 (with VASP's single points, to correct its pressure), 6 runs (95 to 102 atoms): 3,137 to 8,641 s each on 4 vCPUs (AMD EPYC, Intel Xeon).", "r²SCAN+rVV10 relaxation in VASP, 6 runs (95 to 102 atoms): 373 to 618 s each on 16 vCPUs (AMD EPYC, Intel Xeon).", "r²SCAN response to a field in VASP, 4 runs (100 to 102 atoms): 796 to 1,944 s each on 16 vCPUs (AMD EPYC, Intel Xeon).", "r²SCAN+rVV10 force constants in VASP, 4 runs (100 to 102 atoms): 568 to 954 s each on 16 vCPUs (AMD EPYC, Intel Xeon).", "r²SCAN+rVV10 elastic constants in VASP, 6 runs (95 to 102 atoms): 1,053 to 2,420 s each on 16 vCPUs (AMD EPYC, Intel Xeon).", "HSE06 levels in VASP, 4 runs (100 to 102 atoms): 252 to 320 s each on 16 vCPUs (AMD EPYC).", "r²SCAN optical spectrum in VASP, 4 runs (100 to 102 atoms): 383 to 1,350 s each on 16 vCPUs (AMD EPYC, Intel Xeon)."]}